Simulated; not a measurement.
{"formula": "BiNiV2O8", "space_group": "P-3m1", "property": "magnetic ground state among collinear orders", "method": {"name": "r²SCAN+U (U = 2.4 eV on Ni and 1 eV on V)", "program": "dft", "known_error": "On oxides and halides with a U in our tests, it told rightly whether a magnet has a net moment or is an antiferromagnet in 158 of 184, missed measured ordered moments by 0.3 μB on average, and gave an order to 10 of 11 that really have none. Its competing phases and elements may have used any of our builds. Put on one zero, their energies agreed within 0.13 meV per atom in nine of ten, but about one magnetic run in fifty ended in another state."}, "notes": ["The moments are spins alone, and a site's is that within a sphere whose radius is about 0.4 of its atom's shortest bond.", "A label such as O1 counts that element's sites, in the structure's order.", "The values with spin–orbit coupling rest on a further run, with no atom moved and the spins started along c. All the others leave it out.", "In our tests on oxides of divalent Mn or Ni, the gap in r²SCAN with a U was mostly too narrow, by up to 1.8 eV."], "caution": "Some of these results are doubtful; see the notes after them.", "structure": {"cell": {"a": 5.649, "c": 5.991}, "sites": [["Bi", "1a", 0, 0, 0], ["Ni", "1b", 0, 0, 0.5], ["V", "2d", "1/3", "2/3", 0.203], ["O", "2d", "1/3", "2/3", 0.9351], ["O", "6i", 0.1596, 0.8404, 0.2797]], "relaxed_in": "r²SCAN+U (U = 2.4 eV on Ni and 1 eV on V)", "starting_structure": "a calculated one from the Alexandria database"}, "values": {"magnetic_order": "ferromagnetic", "kind_of_order_is_decided_in_this_method": true, "net_moment_μB_per_formula_unit": 3.0, "magnetisation_T": 0.21, "site_moments_μB": {"Bi": 0.08, "Ni": 1.75, "O1": 0.04, "O2": 0.14}, "with_spin_orbit": {"sizes_of_spin_moments_μB": {"Ni": 1.75}, "net_spin_moment_μB_per_formula_unit": 3.0}, "without_it_on_the_same_k_points": {"sizes_of_spin_moments_μB": {"Ni": 1.75}, "net_spin_moment_μB_per_formula_unit": 3.0}, "list_of_orders": [{"order": "parallel spins", "energy_meV_per_magnetic_atom": 0}, {"order": "spins opposed in 2/3 of the Ni–Ni pairs at 5.65 Å and none at 5.99 Å", "energy_meV_per_magnetic_atom": 3.3}, {"order": "spins opposed in none of the Ni–Ni pairs at 5.65 Å and half at 5.99 Å", "energy_meV_per_magnetic_atom": 13.6}, {"order": "spins opposed in none of the Ni–Ni pairs at 5.65 Å and all at 5.99 Å", "energy_meV_per_magnetic_atom": 83}]}, "ground_state": {"method": "r²SCAN+U", "program": "dft", "energy_above_hull_meV_per_atom": 142}, "notes_on_the_results": {"notes": ["By their coarse meshes of k-points, the list's energies can be several meV off.", "This is the lowest state found from six collinear starts. The list's distances and energies, per Ni, are from rougher runs with fewer k-points, on the structure relaxed from parallel spins. With the full k-points, and relaxed only where that promised a gain, the best other state lies 3.3 meV per Ni higher. The list leaves out further states, from +85 up.", "The electrons with a U may settle in several states, and this is the lowest that a search found in this cell."]}}